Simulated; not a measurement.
{"formula": "Na3Sr2RuO6", "space_group": "C2/m", "property": "effective masses", "method": {"name": "r²SCAN without spin–orbit coupling or phonons, as the bare bands' conductivity masses, averaged over each edge's carriers at 300 K", "program": "The DFT code and BoltzTraP2 26.3.1"}, "notes": ["A carrier's mass is the harmonic mean over directions.", "The distance to the next band is the least at one k-point, among the states within 0.1 eV of the edge.", "The moments are held in their order, which a real crystal may have lost at 300 K. Another order, even of nearly the same energy, can halve or double a heavy mass.", "Values are capped at 50 mₑ. A heavier mass is only rough, and the interpolation's noise can make it far too light.", "The remaining notes are on the crystal's structure and ground state.", "r²SCAN can choose the wrong magnetic order, or give one to a crystal that really has none."], "caution": "Some of these results are doubtful; see the notes after them.", "structure": {"cell": {"a": 5.914, "b": 10.413, "c": 5.783, "beta": 109.42}, "sites": [["Na", "2a", 0, 0, 0], ["Na", "4g", 0, 0.3568, 0], ["Sr", "4h", 0, 0.1687, 0.5], ["Ru", "2d", 0, 0.5, 0.5], ["O", "4i", 0.2867, 0, 0.7038], ["O", "8j", 0.2055, 0.3642, 0.7167]], "relaxed_in": "r²SCAN", "starting_structure": "a calculated one, made by putting other elements into a structure from the Materials Project or the Crystallography Open Database and relaxing it with the learned potential PET-OMat"}, "values": {"electron_mass_mₑ": 11, "electron_masses_by_direction_mₑ": {"along a": 5.3, "along b": 20, "normal to the ab plane": 35}, "electron_density_of_states_mass_mₑ": 12, "effective_density_of_conduction_states_at_300_K_per_cm3": 9.9e+20, "distance_to_the_next_conduction_band_of_its_spin_eV": 0.0, "hole_mass_mₑ": 7.0, "hole_masses_by_direction_mₑ": {"at 12° from a": 3.2, "at 12° from the normal to the ab plane": 9.2, "along b": "over 50"}, "hole_density_of_states_mass_mₑ": 8.9, "effective_density_of_valence_states_at_300_K_per_cm3": 6.6e+20, "distance_to_the_next_valence_band_of_its_spin_eV": 0.02}, "ground_state": {"method": "r²SCAN", "program": "dft", "energy_above_hull_meV_per_atom": 37, "magnetic_order": "antiferromagnetic"}, "notes_on_the_results": {"notes": ["Holes: 3.23 mₑ at 12° from a, 9.24 at 12° from the normal to the ab plane and 89 along b, with a harmonic mean of 6.99. Their density-of-states mass, with all bands and valleys, is 8.86 mₑ. At the edge's own wavevector, the next band of its spin lies 0.15 eV lower. Among the states within 0.1 eV of the edge, that vertical distance falls to about 0.02 eV.", "The gap of these bands, 1.70 eV, is well under HSE06's, 3.05, so their edges may be other states than the real ones, or have other shapes.", "The magnetic cell is twice as large as the crystal's primitive cell. That folds the bands, so the next band can be the same one, brought from another wavevector.", "The remaining notes are on the crystal's structure and ground state.", "Without a U, the gap in r²SCAN of a compound with moments on an open d shell can be several times too narrow.", "The ground state leaves out spin–orbit coupling, which is strong on Ru, and can change or remove the moments, and with them the order and any gap."], "on_the_method": {"known_error": "We have no test on magnets or on bands as narrow as its electrons' and holes', whose masses depend strongly on the functional, and whose real carriers often hop as small polarons."}}, "run_times": {"this_property": ["r²SCAN single point with band energies, 6 runs (24 atoms, 147 k-points, spin-polarised): from 13 s (bands at 1 k-point) to 2.1 min (bands at 286 k-points) on 16 vCPUs (Intel Xeon), summing to 7.4 min.", "BoltzTraP2, band interpolation and Boltzmann transport (24 atoms, 12 bands, 565 irreducible k-points): 4 s on 4 vCPUs (AMD EPYC).", "Together these used 2.0 vCPU-hours."]}}